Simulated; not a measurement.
{"formula": "Ba3MgGa2", "space_group": "P2_1/c", "property": "relaxed structure and formation energy", "method": {"name": "r²SCAN", "program": "dft", "known_error": "On alloys and other crystals with few anions or none in our tests, it missed measured formation enthalpies by 0.05 eV per atom and volumes by 1.5% on average. Its competing phases and elements may have used any of our builds. Put on one zero, their energies agreed within 0.13 meV per atom in nine of ten, but about one magnetic run in fifty ended in another state."}, "notes": ["A learned potential took the relaxation's first steps, and DFT finished it. No distortion of lower symmetry was looked for, except any that an order of spins or orbitals brings, so the crystal may be unstable against one.", "The hull is built from a list of measured and predicted phases of these elements, in the same method. Most of those were relaxed by a learned potential and then loosely by DFT, which in a few left the potential's cell as it was.", "The states at the Fermi level are averaged over about 0.1 eV.", "A label such as Ba1 counts that element's sites, in the structure's order.", "The formation energy is relative to bcc Ba, hcp Mg and α-Ga.", "Our list of phases has no other structure of this formula, so none was compared."], "caution": "Some of these results are doubtful; see the notes after them.", "values": {"formation_energy_eV_per_atom": -0.269, "energy_above_hull_meV_per_atom": 95, "cohesive_energy_eV_per_atom": 2.52, "band_gap_eV": 0.0, "states_at_fermi_level_per_eV_per_atom": 0.61, "unenhanced_sommerfeld_coefficient_mJ_per_K2_per_mol_of_atoms": 1.43, "density_g_per_cm3": 4.34, "volume_Å3_per_atom": 36.73, "magnetic_order": "ferromagnetic", "kind_of_order_is_decided_in_this_method": false, "net_moment_μB_per_formula_unit": 0.06, "dimensions_of_bonding": 3, "is_polar": false, "nearest_neighbours_Å": {"Ga–Ga": 2.61, "Mg–Ga": 2.79, "Ba–Ga": 3.31}, "neighbours": {"Ba1": "5 Ga at 3.31 to 3.50 Å, 5 Ba (3 at 3.64 to 3.79 and 2 at 4.36 to 4.50 Å) and 2 Mg at 3.82 and 3.83 Å", "Ba2": "4 Ga at 3.41 to 3.92 Å, 3 Mg (1 at 3.75, 1 at 4.01 and 1 at 4.12 Å) and 5 Ba at 3.77 to 4.07 Å", "Ba3": "5 Ga at 3.59 to 3.79 Å, 3 Mg (1 at 3.69, 1 at 3.70 and 1 at 3.97 Å) and 4 Ba at 4.01 to 4.50 Å", "Mg": "3 Ga (1 at 2.79, 1 at 3.05 and 1 at 3.17 Å) and 8 Ba at 3.69 to 4.12 Å", "Ga1": "1 Mg at 2.79 Å and 8 Ba at 3.31 to 3.92 Å", "Ga2": "1 Ga at 2.61 Å, 2 Mg at 3.05 and 3.17 Å and 6 Ba at 3.41 to 3.79 Å"}, "lowest_mixture_of_other_formulas": [{"formula": "Ba2MgGa", "space_group": "Cmcm", "share_of_atoms": 0.571, "formation_energy_eV_per_atom": -0.299, "structure_is_from": "Alexandria"}, {"formula": "Ba8Ga7", "space_group": "P2_13", "share_of_atoms": 0.357, "formation_energy_eV_per_atom": -0.468, "structure_is_from": "the Materials Project"}, {"formula": "BaMgGa", "space_group": "P4/nmm", "share_of_atoms": 0.071, "formation_energy_eV_per_atom": -0.372, "structure_is_from": "OQMD"}], "energy_above_that_mixture_meV_per_atom": 95}, "structure": {"cell": {"a": 8.973, "b": 9.765, "c": 10.431, "beta": 105.32}, "sites": [["Ba", "4e", 0.1499, 0.1017, 0.4567], ["Ba", "4e", 0.199, 0.0459, 0.1106], ["Ba", "4e", 0.3002, 0.7088, 0.3362], ["Mg", "4e", 0.3987, 0.157, 0.8125], ["Ga", "4e", 0.0804, 0.1212, 0.7683], ["Ga", "4e", 0.4947, 0.5501, 0.1148]], "relaxed_in": "r²SCAN", "before_relaxation": {"source": "a calculated one from the Alexandria database", "space_group": "P2_1/c", "cell": {"a": 8.948, "b": 9.919, "c": 10.492, "beta": 105.86}, "sites": [["Ba", "4e", 0.153, 0.1045, 0.4623], ["Ba", "4e", 0.2021, 0.0459, 0.1108], ["Ba", "4e", 0.2992, 0.7094, 0.3317], ["Mg", "4e", 0.4007, 0.1539, 0.8189], ["Ga", "4e", 0.0765, 0.1183, 0.771], ["Ga", "4e", 0.4924, 0.5558, 0.1143]]}}, "notes_on_the_results": {"notes": ["The magnetic order is undecided, since a rougher run with opposed spins, which are slight within the atomic spheres, ended near or below parallel spins and wasn't followed up. DFT often gives a metal weak moments that the real one lacks, so this one's may not be real."]}, "run_times": {"relaxation_and_ground_state": ["The learned potential PET-MAD, first guess at the structure, which DFT may not use (24 atoms): 14 s on 4 vCPUs (AMD EPYC).", "r²SCAN single point, 19 runs: from 13 s (24 atoms, 36 k-points, light settings) to 6.7 min (48 atoms, 24 k-points, spin-polarised, light settings) on 16 vCPUs, summing to 48 min.", "r²SCAN relaxation, 7 runs: from 60 s (24 atoms, 120 k-points, 2 steps) to 16 min (24 atoms, 120 k-points, spin-polarised, 5 steps) on 16 vCPUs, summing to 49 min.", "r²SCAN single point with band energies (24 atoms, 120 k-points, bands at 102 k-points, spin-polarised): 6.7 min on 16 vCPUs (Intel Xeon).", "Together these used 28 vCPU-hours."]}}